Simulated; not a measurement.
{"formula": "V6CrAl", "space_group": "Pm-3", "property": "orbital make-up of the electronic states", "method": {"name": "r²SCAN, with Löwdin's projections of the states", "program": "our DFT code", "known_error": "In our tests on 61 crystals, our DFT code and VASP agreed within 0.05 eV on a centre and 1 point on a share nine times in ten, but another choice of orbitals often changes a share by 10 to 60% of itself, and typically moves a centre by 0.1 eV, or by 0.3 for an early metal's d and 0.7 for a metal's p."}, "notes": ["Our DFT code projects the states on free atoms' orbitals, made orthogonal by Löwdin's method, and our own script averages over energy, so counts and shares are approximate.", "A shell's centre is the mean energy of the middle 80% of its filled states, over all its element's atoms, and its marks are the means around their 10% and 90% points. Its count includes its share of the bonds, so a formally empty shell has one too.", "Energies are from the Fermi level, and states are counted down to −17 eV. A shell may have gaps between its marks, so its centre is a mean and needn't be a level. Weight in a distant band can pull a mark far out, and the centre too.", "Densities of states are of both spins, and are converged to about 5%, except beside narrow peaks and in dips. Those at the Fermi level are averaged over about 0.1 eV, so beside a steep edge they take in its tail.", "The rest of the states lies in shells that aren't named, such as most elements' outer s, or in no orbital, as between the atoms. Most metals' empty p shells aren't projected on, so their neighbours' counts and shares take in part of that weight.", "The remaining notes are on the crystal's structure and ground state.", "r²SCAN puts the magnetic metals Cr, Fe and Co too low in energy beside many of their compounds, so one that has been made can seem unstable, most of all where that element is among its competing phases.", "r²SCAN can give a metal moments that are too large, or that the real one lacks, and can choose the wrong order."], "values": {"filled_shells": {"V 3d": {"electrons_per_atom": 4.0, "centre_eV": -1.4, "lower_mark_eV": -3.1, "upper_mark_eV": -0.3}, "Cr 3d": {"electrons_per_atom": 5.1, "centre_eV": -1.74, "lower_mark_eV": -3.0, "upper_mark_eV": -0.5}, "Al 3p": {"electrons_per_atom": 2.6, "centre_eV": -2.66, "lower_mark_eV": -4.6, "upper_mark_eV": -0.9}}, "states_at_the_fermi_level_per_eV_per_atom": 0.83, "mean_states_per_eV_per_atom_in_ranges_from_the_fermi_level": {"−1.5 to 0 eV": 1.52, "−0.3 to 0 eV": 1.32, "0 to 0.3 eV": 0.61, "0 to 1.5 eV": 0.83}, "shares_at_the_fermi_level_percent": {"V 3d": 82, "Cr 3d": 7, "Al 3p": 1, "the rest": 10}, "states_at_the_fermi_level_per_eV_per_atom_of_its_element": {"V 3d": 0.91, "Cr 3d": 0.46, "Al 3p": 0.082}}, "structure": {"cell": {"a": 4.744}, "sites": [["V", "6f", 0.2431, 0, 0.5], ["Cr", "1a", 0, 0, 0], ["Al", "1b", 0.5, 0.5, 0.5]], "relaxed_in": "r²SCAN", "starting_structure": "a calculated one from the Alexandria database"}, "ground_state": {"method": "r²SCAN", "program": "our DFT code", "energy_above_hull_meV_per_atom": 64, "magnetic_order": "ferrimagnetic"}, "notes_on_the_results": {"notes": ["Within 1.5 eV of the Fermi level the density of states, per eV and atom and averaged over about 0.1 eV, is highest (1.74) at −1.25 eV. It stays above half of that from −1.83 to −0.03 eV, which reaches beyond those 1.5 eV. Within 1.5 eV of the Fermi level it is lowest (0.51) at +0.25 eV."]}, "run_times": {"this_property": ["Our DFT code, r²SCAN single point with density of states (8 atoms, 8×8×8 k-mesh, 14×14×14 k-mesh for the density of states, spin-polarised): 24 s on 16 vCPUs (AMD EPYC)."]}}